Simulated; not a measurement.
{"series": "Ions by the loss of Me from PtMe3X, in the gas", "what_changes": "the ligand X", "about": "These values are gathered from the members' own records, and the series may have further members that aren't given here. A pair of members is compared in the methods that have both. The methods disagree on it if two put it in opposite orders, each by more than any stated margin, and it's otherwise too close to tell if one is within that margin. Signs are counted likewise. A percentage is null where the mean size is within the margin. Agreement between methods doesn't show that they're right.", "quantities": [{"quantity": "the threshold at 0 K of dissociative attachment, with the electron on what is lost, in eV", "methods_and_checks": ["A threshold is the least energy that an electron has to bring for the parts at rest, with no barrier or resonance calculated, and a negative one means that the step gives out energy. Single points in PySCF, in a triple-zeta basis with diffuse functions (quadruple zeta for CCSD(T)), on ωB97X-D3(BJ) structures, with a shared spin–orbit shift and, unless the value is vertical, zero-point energy. A member may never have been made. Each ion has the lowest form that any start reached. Other isomers weren't searched for, and may lie lower. Thresholds of attachment aren't checked against measurements."], "members": [{"member": "e⁻ + PtCpMe3 → PtCpMe2 + CH3⁻ (X = Cp)", "ωB97M-V": 2.16, "PBE0-D3(BJ)": 2.24, "r²SCAN-D4": 2.19, "B2GP-PLYP-D3(BJ)": 2.36}, {"member": "e⁻ + Pt(MeCp)Me3 → Pt(MeCp)Me2 + CH3⁻ (X = MeCp, methylcyclopentadienyl)", "ωB97M-V": 2.16, "PBE0-D3(BJ)": 2.24, "r²SCAN-D4": 2.18, "B2GP-PLYP-D3(BJ)": 2.35}, {"member": "e⁻ + PtHMe3 → PtHMe2 + CH3⁻ (X = H)", "ωB97M-V": 1.73, "PBE0-D3(BJ)": 1.84, "r²SCAN-D4": 1.8, "B2GP-PLYP-D3(BJ)": 1.92, "CCSD(T)": 1.83}, {"member": "e⁻ + PtMe3(NH2) → PtMe2(NH2) + CH3⁻ (X = NH2, amido)", "ωB97M-V": 1.93, "PBE0-D3(BJ)": 2.0, "r²SCAN-D4": 1.96, "B2GP-PLYP-D3(BJ)": 2.1, "CCSD(T)": 2.03}, {"member": "e⁻ + PtMe3(OH) → PtMe2(OH) + CH3⁻ (X = OH, hydroxo)", "ωB97M-V": 2.02, "PBE0-D3(BJ)": 2.11, "r²SCAN-D4": 2.06, "B2GP-PLYP-D3(BJ)": 2.24, "CCSD(T)": 2.15}], "agreement": {"margin": 0.05, "all methods": {"on_each_member's_sign": {"agree": 5, "disagree": 0}, "on_each_pair's_order": {"agree": 9, "disagree": 0, "too_close_to_tell": 1}}, "PBE0-D3(BJ) against ωB97M-V": {"on_each_member's_sign": {"agree": 5, "disagree": 0}, "on_each_pair's_order": {"agree": 9, "disagree": 0, "too_close_to_tell": 1}, "mean_difference": 0.086, "mean_absolute_difference_as_percent_of_the_mean_size": 4.3, "mean_absolute_difference_in_changes_between_members_as_percent_of_their_mean_size": 8.3}, "r²SCAN-D4 against ωB97M-V": {"on_each_member's_sign": {"agree": 5, "disagree": 0}, "on_each_pair's_order": {"agree": 9, "disagree": 0, "too_close_to_tell": 1}, "mean_difference": 0.038, "mean_absolute_difference_as_percent_of_the_mean_size": 1.9, "mean_absolute_difference_in_changes_between_members_as_percent_of_their_mean_size": 10.1}, "B2GP-PLYP-D3(BJ) against ωB97M-V": {"on_each_member's_sign": {"agree": 5, "disagree": 0}, "on_each_pair's_order": {"agree": 9, "disagree": 0, "too_close_to_tell": 1}, "mean_difference": 0.194, "mean_absolute_difference_as_percent_of_the_mean_size": 9.7, "mean_absolute_difference_in_changes_between_members_as_percent_of_their_mean_size": 10.1}, "CCSD(T) against ωB97M-V": {"on_each_member's_sign": {"agree": 3, "disagree": 0}, "on_each_pair's_order": {"agree": 3, "disagree": 0}, "mean_difference": 0.11, "mean_absolute_difference_as_percent_of_the_mean_size": 5.8, "mean_absolute_difference_in_changes_between_members_as_percent_of_their_mean_size": 10.3}}}, {"quantity": "the threshold at 0 K of dissociative ionisation, in eV", "methods_and_checks": ["A threshold is the least energy that an electron has to bring for the parts at rest, with no barrier or resonance calculated, and a negative one means that the step gives out energy. Single points in PySCF, in a triple-zeta basis with diffuse functions (quadruple zeta for CCSD(T)), on ωB97X-D3(BJ) structures, with a shared spin–orbit shift and, unless the value is vertical, zero-point energy. A member may never have been made. Each ion has the lowest form that any start reached. Other isomers weren't searched for, and may lie lower. The check that follows covers only the members that are marked as within it. On 16 measured thresholds of dissociative ionisation (of halomethanes, three hydrides and three carbonyls), ωB97M-V is off by a mean of 0.25 eV (2.1%), which passes the limit of 3% that was set beforehand, as do its trends."], "members": [{"member": "e⁻ + PtCpMe3 → PtCpMe2⁺ + CH3 + 2 e⁻ (X = Cp)", "ωB97M-V": 9.2, "PBE0-D3(BJ)": 9.08, "r²SCAN-D4": 8.95, "B2GP-PLYP-D3(BJ)": 9.12}, {"member": "e⁻ + Pt(MeCp)Me3 → Pt(MeCp)Me2⁺ + CH3 + 2 e⁻ (X = MeCp, methylcyclopentadienyl)", "ωB97M-V": 8.95, "PBE0-D3(BJ)": 8.81, "r²SCAN-D4": 8.66, "B2GP-PLYP-D3(BJ)": 8.84}, {"member": "e⁻ + PtHMe3 → PtHMe2⁺ + CH3 + 2 e⁻ (X = H)", "ωB97M-V": 8.72, "PBE0-D3(BJ)": 8.66, "r²SCAN-D4": 8.57, "B2GP-PLYP-D3(BJ)": 8.66, "CCSD(T)": 8.72}, {"member": "e⁻ + PtMe3(NH2) → PtMe2(NH2)⁺ + CH3 + 2 e⁻ (X = NH2, amido)", "ωB97M-V": 9.34, "PBE0-D3(BJ)": 9.21, "r²SCAN-D4": 9.06, "B2GP-PLYP-D3(BJ)": 9.26, "CCSD(T)": 9.37}, {"member": "e⁻ + PtMe3(OH) → PtMe2(OH)⁺ + CH3 + 2 e⁻ (X = OH, hydroxo)", "ωB97M-V": 9.97, "PBE0-D3(BJ)": 9.85, "r²SCAN-D4": 9.7, "B2GP-PLYP-D3(BJ)": 9.96, "CCSD(T)": 10.05}], "agreement": {"margin": 0.05, "all methods": {"on_each_member's_sign": {"agree": 5, "disagree": 0}, "on_each_pair's_order": {"agree": 10, "disagree": 0}}, "PBE0-D3(BJ) against ωB97M-V": {"on_each_member's_sign": {"agree": 5, "disagree": 0}, "on_each_pair's_order": {"agree": 10, "disagree": 0}, "mean_difference": -0.114, "mean_absolute_difference_as_percent_of_the_mean_size": 1.2, "mean_absolute_difference_in_changes_between_members_as_percent_of_their_mean_size": 5.9}, "r²SCAN-D4 against ωB97M-V": {"on_each_member's_sign": {"agree": 5, "disagree": 0}, "on_each_pair's_order": {"agree": 10, "disagree": 0}, "mean_difference": -0.248, "mean_absolute_difference_as_percent_of_the_mean_size": 2.7, "mean_absolute_difference_in_changes_between_members_as_percent_of_their_mean_size": 10.7}, "B2GP-PLYP-D3(BJ) against ωB97M-V": {"on_each_member's_sign": {"agree": 5, "disagree": 0}, "on_each_pair's_order": {"agree": 10, "disagree": 0}, "mean_difference": -0.068, "mean_absolute_difference_as_percent_of_the_mean_size": 0.7, "mean_absolute_difference_in_changes_between_members_as_percent_of_their_mean_size": 7.6}, "CCSD(T) against ωB97M-V": {"on_each_member's_sign": {"agree": 3, "disagree": 0}, "on_each_pair's_order": {"agree": 3, "disagree": 0}, "mean_difference": 0.0367, "mean_absolute_difference_as_percent_of_the_mean_size": 0.4, "mean_absolute_difference_in_changes_between_members_as_percent_of_their_mean_size": 6.4}}}, {"quantity": "the threshold at 0 K of dissociative attachment, with the electron on what remains, in eV", "methods_and_checks": ["A threshold is the least energy that an electron has to bring for the parts at rest, with no barrier or resonance calculated, and a negative one means that the step gives out energy. Single points in PySCF, in a triple-zeta basis with diffuse functions (quadruple zeta for CCSD(T)), on ωB97X-D3(BJ) structures, with a shared spin–orbit shift and, unless the value is vertical, zero-point energy. A member may never have been made. Each ion has the lowest form that any start reached. Other isomers weren't searched for, and may lie lower. Thresholds of attachment aren't checked against measurements."], "members": [{"member": "e⁻ + PtCpMe3 → PtCpMe2⁻ + CH3 (X = Cp)", "ωB97M-V": 0.6, "PBE0-D3(BJ)": 0.63, "r²SCAN-D4": 0.52, "B2GP-PLYP-D3(BJ)": 0.64}, {"member": "e⁻ + Pt(MeCp)Me3 → Pt(MeCp)Me2⁻ + CH3 (X = MeCp, methylcyclopentadienyl)", "ωB97M-V": 0.64, "PBE0-D3(BJ)": 0.67, "r²SCAN-D4": 0.55, "B2GP-PLYP-D3(BJ)": 0.67}, {"member": "e⁻ + PtHMe3 → PtHMe2⁻ + CH3 (X = H)", "ωB97M-V": -0.28, "PBE0-D3(BJ)": -0.17, "r²SCAN-D4": -0.16, "B2GP-PLYP-D3(BJ)": -0.18, "CCSD(T)": -0.3}, {"member": "e⁻ + PtMe3(NH2) → PtMe2(NH2)⁻ + CH3 (X = NH2, amido)", "ωB97M-V": -0.08, "PBE0-D3(BJ)": 0.02, "r²SCAN-D4": 0.0, "B2GP-PLYP-D3(BJ)": -0.03, "CCSD(T)": -0.1}, {"member": "e⁻ + PtMe3(OH) → PtMe2(OH)⁻ + CH3 (X = OH, hydroxo)", "ωB97M-V": -0.17, "PBE0-D3(BJ)": -0.07, "r²SCAN-D4": -0.08, "B2GP-PLYP-D3(BJ)": -0.13, "CCSD(T)": -0.2}], "agreement": {"margin": 0.05, "all methods": {"on_each_member's_sign": {"agree": 4, "disagree": 0, "too_close_to_tell": 1}, "on_each_pair's_order": {"agree": 8, "disagree": 0, "too_close_to_tell": 2}}, "PBE0-D3(BJ) against ωB97M-V": {"on_each_member's_sign": {"agree": 4, "disagree": 0, "too_close_to_tell": 1}, "on_each_pair's_order": {"agree": 9, "disagree": 0, "too_close_to_tell": 1}, "mean_difference": 0.074, "mean_absolute_difference_as_percent_of_the_mean_size": 20.9, "mean_absolute_difference_in_changes_between_members_as_percent_of_their_mean_size": 8.8}, "r²SCAN-D4 against ωB97M-V": {"on_each_member's_sign": {"agree": 4, "disagree": 0, "too_close_to_tell": 1}, "on_each_pair's_order": {"agree": 9, "disagree": 0, "too_close_to_tell": 1}, "mean_difference": 0.024, "mean_absolute_difference_as_percent_of_the_mean_size": 26.0, "mean_absolute_difference_in_changes_between_members_as_percent_of_their_mean_size": 22.6}, "B2GP-PLYP-D3(BJ) against ωB97M-V": {"on_each_member's_sign": {"agree": 4, "disagree": 0, "too_close_to_tell": 1}, "on_each_pair's_order": {"agree": 8, "disagree": 0, "too_close_to_tell": 2}, "mean_difference": 0.052, "mean_absolute_difference_as_percent_of_the_mean_size": 14.7, "mean_absolute_difference_in_changes_between_members_as_percent_of_their_mean_size": 5.7}, "CCSD(T) against ωB97M-V": {"on_each_member's_sign": {"agree": 3, "disagree": 0}, "on_each_pair's_order": {"agree": 3, "disagree": 0}, "mean_difference": -0.0233, "mean_absolute_difference_as_percent_of_the_mean_size": 13.2, "mean_absolute_difference_in_changes_between_members_as_percent_of_their_mean_size": 5.0}}}]}